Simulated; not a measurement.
{"subject": "Segregation of Hf to the coincidence interface of Rh(111) with Ti-terminated TiN(111)", "series": ["Guests at the coincidence interface of Rh(111) with Ti-terminated TiN(111), in which the guest changes", "Hf at the interfaces of Rh (fcc), in which the other material or the faces that meet changes"], "method": "Plane-wave PAW r²SCAN, at a cutoff of 510 eV, with no spin–orbit coupling, zero-point energy or entropy. The periodic cell has 187 sites and one guest for every 1.00 nm² of the interface, 10.7 Å from its images. Its size is fixed, and its second interface, whose atoms are held, is 13.2 Å away across the Rh. The learned potential PET-MAD proposed forms at the interface from 27 starts. r²SCAN relaxed 7 of those forms, mostly the likeliest to be lowest. The perfect crystal, in a cell of 108 sites, was searched likewise. The starts had the guest both on sites and in holes, and an atom that it replaces goes to the perfect crystal. A guest beside a vacancy wasn't tried, and a large one may lie lower there. Nor was it tried on the sites of the TiN or inside that, where it may lie lower. Relaxations ran to 0.015 eV/Å, looser than the program's default, on 4 k-points with a Gaussian smearing of 0.25 eV. Each energy is a single point on 25 k-points, at a smearing of 0.15 eV, with a search for lower electronic states, extrapolated to no smearing. In those the program solves a few k-points and interpolates to the rest, which isn't its default, and the search's trials take a coarser mesh. The other cells' meshes are about as dense. The other methods are such single points on r²SCAN's lowest structures, scaled to their own volume of Rh: PBEsol (480 eV, lengths × 0.9943) and RPBE (480 eV, lengths × 1.0142). Neighbours are an element's atoms up to 1.25 times as far as its nearest. A segregation energy is a form's energy less that of the guest's lowest form in the perfect crystal, so a negative one means that the interface binds it. Whether the guest would dissolve or precipitate isn't tested.", "known_errors": "In our tests on 6 cases at interfaces, twice the area moved the lowest segregation energy by 0.04 eV on average (8% of the mean size, and at most 0.11 eV), and the change in the work of separation by 0.07 eV on average (8% of the mean size, and at most 0.18 eV). Harder searches on other potentials found a form over 0.05 eV lower, in the bulk or at the interface, in none of 20 random cases, and on the faces in 4 of 20. None of those tests had a compound wire or SiO2. ", "lab_check": "Too few measurements could be compared to pass or fail our segregation energies at interfaces. Against the only one, a loosely measured enthalpy at Al's interface with Al₂O₃, r²SCAN bound the guest too weakly, by 57% of the measured size.", "clean_interface": {"method": "r²SCAN", "surface_cells_of_wire_and_partner": [16, 13], "angle_between_their_shortest_lattice_vectors_deg": 13.9, "wire_strain_percent": 0, "partner_principal_strains_percent": [-0.4, -0.4], "wire_thickness_A": 13.2, "partner_thickness_A": 9.4, "wire_atoms_in_a_full_layer": 16, "wire_atoms_added_at_the_interface": 0, "wires_outer_layers": [{"atoms": 16, "spacing_from_the_partners_first_layer_A": 2.15}], "pairs_across_the_interface": {"Rh-N": {"shortest_A": 3.32}, "Rh-Ti": {"shortest_A": 2.34, "within_3.62_A": {"pairs_per_nm2": 54.0, "mean_A": 2.91}}}, "work_of_separation_J_m2": 5.56, "work_of_parting_one_layer_within_the_wire_J_m2": 3.4, "found_by": "learned potentials' searches over translations and the number of the wire's atoms, with the lowest forms relaxed in r²SCAN. The orientation and termination were chosen, and the interface was kept sharp."}, "in_the_perfect_crystal": [{"form": "in place of Rh", "r²SCAN": {"site_without_the_guest": {"neighbours": "12 Rh at a mean 2.69 Å", "Voronoi_volume_A3": 13.7}, "guest_to_neighbours_A": {"Rh": [2.72, 2.72, 2.72, 2.72, 2.72, 2.72, 2.72, 2.72, 2.72, 2.72, 2.72, 2.72]}, "guest_Voronoi_volume_A3": 14.2, "largest_move_of_the_host_A": 0.04, "guest_Bader_charge_e": 1.77, "guest_Hirshfeld_moment_muB": 0.0}, "PBEsol": {"guest_Hirshfeld_moment_muB": 0.0}, "RPBE": {"guest_Hirshfeld_moment_muB": 0.0}}], "at_the_interface": [{"form": "in place of Rh, 3.3 Å from the plane", "such_places_per_nm2": 3.0, "r²SCAN": {"site_without_the_guest": {"neighbours": "12 Rh at a mean 2.70 Å", "Voronoi_volume_A3": 13.9}, "guest_to_neighbours_A": {"Rh": [2.69, 2.7, 2.7, 2.71, 2.72, 2.72, 2.72, 2.74, 2.76, 2.77, 2.77, 2.79]}, "guest_Voronoi_volume_A3": 14.4, "largest_move_of_the_host_A": 0.07, "guest_Bader_charge_e": 1.76, "guest_Hirshfeld_moment_muB": 0.0, "segregation_energy_eV": 0.07}, "PBEsol": {"guest_Hirshfeld_moment_muB": 0.0}, "RPBE": {"guest_Hirshfeld_moment_muB": 0.0}}, {"form": "in place of Rh, 3.3 Å from the plane", "such_places_per_nm2": 3.0, "r²SCAN": {"site_without_the_guest": {"neighbours": "12 Rh at a mean 2.71 Å", "Voronoi_volume_A3": 14.0}, "guest_to_neighbours_A": {"Rh": [2.69, 2.7, 2.7, 2.71, 2.73, 2.73, 2.75, 2.75, 2.76, 2.77, 2.78, 2.79]}, "guest_Voronoi_volume_A3": 14.5, "largest_move_of_the_host_A": 0.08, "guest_Bader_charge_e": 1.76, "guest_Hirshfeld_moment_muB": 0.0, "segregation_energy_eV": 0.08}}, {"form": "in place of Rh, 3.3 Å from the plane", "such_places_per_nm2": 3.0, "r²SCAN": {"site_without_the_guest": {"neighbours": "12 Rh at a mean 2.71 Å", "Voronoi_volume_A3": 14.0}, "guest_to_neighbours_A": {"Rh": [2.69, 2.71, 2.71, 2.71, 2.75, 2.75, 2.75, 2.75, 2.75, 2.76, 2.77, 2.8]}, "guest_Voronoi_volume_A3": 14.6, "largest_move_of_the_host_A": 0.09, "guest_Bader_charge_e": 1.76, "guest_Hirshfeld_moment_muB": 0.0, "segregation_energy_eV": 0.11}}, {"form": "in place of Rh, 3.4 Å from the plane", "such_places_per_nm2": 3.0, "r²SCAN": {"site_without_the_guest": {"neighbours": "12 Rh at a mean 2.70 Å", "Voronoi_volume_A3": 13.9}, "guest_to_neighbours_A": {"Rh": [2.67, 2.68, 2.71, 2.71, 2.71, 2.72, 2.74, 2.74, 2.75, 2.75, 2.76, 2.82]}, "guest_Voronoi_volume_A3": 14.4, "largest_move_of_the_host_A": 0.11, "guest_Bader_charge_e": 1.75, "guest_Hirshfeld_moment_muB": 0.0, "segregation_energy_eV": 0.17}}, {"form": "in place of Rh, 3.3 Å from the plane", "such_places_per_nm2": 3.0, "r²SCAN": {"site_without_the_guest": {"neighbours": "12 Rh at a mean 2.70 Å", "Voronoi_volume_A3": 13.9}, "guest_to_neighbours_A": {"Rh": [2.7, 2.71, 2.71, 2.71, 2.71, 2.73, 2.73, 2.74, 2.74, 2.75, 2.76, 2.77]}, "guest_Voronoi_volume_A3": 14.4, "largest_move_of_the_host_A": 0.13, "guest_Bader_charge_e": 1.76, "guest_Hirshfeld_moment_muB": 0.0, "segregation_energy_eV": 0.19}}, {"form": "in place of Rh, 3.4 Å from the plane (the tightest site)", "such_places_per_nm2": 1.0, "r²SCAN": {"site_without_the_guest": {"neighbours": "12 Rh at a mean 2.68 Å", "Voronoi_volume_A3": 13.7}, "guest_to_neighbours_A": {"Rh": [2.7, 2.7, 2.7, 2.71, 2.71, 2.71, 2.71, 2.71, 2.71, 2.74, 2.74, 2.74]}, "guest_Voronoi_volume_A3": 14.2, "largest_move_of_the_host_A": 0.07, "guest_Bader_charge_e": 1.74, "guest_Hirshfeld_moment_muB": 0.0, "segregation_energy_eV": 0.31}}, {"form": "in place of Rh, 1.1 Å from the plane (the roomiest site)", "such_places_per_nm2": 3.0, "r²SCAN": {"site_without_the_guest": {"neighbours": "2 Ti at a mean 2.62 Å, 9 Rh at a mean 2.71 Å and 2 N at a mean 3.71 Å", "Voronoi_volume_A3": 14.2}, "guest_to_neighbours_A": {"Rh": [2.56, 2.62, 2.64, 2.66, 2.66, 2.71, 2.73, 2.77, 2.84], "Ti": [2.81, 3.02, 3.37]}, "guest_Voronoi_volume_A3": 14.8, "largest_move_of_the_host_A": 0.12, "guest_Bader_charge_e": 1.49, "guest_Hirshfeld_moment_muB": 0.0, "segregation_energy_eV": 1.73}}], "lowest_form": {"segregation_energy_eV": {"r²SCAN": 0.07, "PBEsol": -0.01, "RPBE": 0.02}, "agreement": "In r²SCAN the guest prefers the bulk. In PBEsol and RPBE the value is within 0.05 eV of zero. They span 0.08 eV, or 114% of the largest."}, "cohesion": {"method": "The cell is parted between its two materials by 13 Å of vacuum, with a dipole correction, and relaxed. The change in the work of separation is the guest's energy on the faces less that in its lowest form at the interface (Rice and Wang's measure), so a positive one strengthens it and a negative one embrittles it. This is ideal brittle parting, with no plasticity, and it matters only as far as the guest gathers there. r²SCAN relaxed 4 of the potential's forms on the faces. The two materials stay joined at the cell's second interface.", "lab_check": "This sort missed its lab check, of the sign of a guest's effect on adhesion. With the guest in the lowest form that counted on either face, r²SCAN (in some cases r²SCAN+rVV10) had the right sign in 12 of 13 cases where it lowers a measured adhesion, and in 6 of 11 where it raises one (3 of 11 before we found values on oxides' faces unsound, and stopped counting them). With the guest kept on the wire's face those were 9 of 13 and 9 of 11. Most of the measurements are loose, and a bare face can be far more reactive than a real one.", "doubts": ["Some of these results are doubtful; see the notes after them."], "with_the_guest_on_the_face_of_the_wire": {"form": "in place of Rh, 2.1 Å beneath the outermost plane of the face of Rh", "r²SCAN": {"site_without_the_guest": {"neighbours": "12 Rh at a mean 2.68 Å", "Voronoi_volume_A3": 13.6}, "guest_to_neighbours_A": {"Rh": [2.65, 2.65, 2.66, 2.7, 2.7, 2.7, 2.7, 2.7, 2.7, 2.77, 2.77, 2.77]}, "guest_Voronoi_volume_A3": 14.0, "largest_move_of_the_host_A": 0.09, "guest_Bader_charge_e": 1.78, "guest_Hirshfeld_moment_muB": 0.01, "change_in_work_function_eV": -0.04, "segregation_energy_eV": -0.3}, "PBEsol": {"guest_Hirshfeld_moment_muB": 0.0}, "RPBE": {"guest_Hirshfeld_moment_muB": 0.0}, "change_in_work_of_separation_eV_per_guest": {"r²SCAN": -0.37, "PBEsol": -0.25, "RPBE": -0.27}}, "with_the_guest_on_the_face_of_the_other_material": {"form": "added, 2.1 Å beyond the outermost plane of the face of TiN", "r²SCAN": {"guest_to_neighbours_A": {"Ti": [2.73, 2.73, 2.74], "N": [3.7, 3.71, 3.71]}, "largest_move_of_the_host_A": 0.06, "guest_Bader_charge_e": -0.29, "guest_Hirshfeld_moment_muB": 1.2, "change_in_work_function_eV": -0.82}, "PBEsol": {"guest_Hirshfeld_moment_muB": 0.81}, "RPBE": {"guest_Hirshfeld_moment_muB": 1.03}}, "notes_on_the_results": {"doubts": ["In r²SCAN, PBEsol and RPBE, on the faces, the cell without the guest is magnetic, and the guest can change its moments.", "The clean Rh parts more easily within itself, so this isn't where the joint would break, and its own atoms may also gain by staying on the other face."]}}, "structure": {"about": "The lowest form at the interface, relaxed in r²SCAN, in Å, from the guest outwards. The interface is normal to z.", "cell": [[10.749, 0.0, 0.0], [-5.375, 9.309, 0.0], [5.375, -3.103, 22.64]], "atoms": "Hf 0.00 0.00 0.00; Rh 2.69 0.01 -0.07; Rh 1.30 2.37 -0.08; Rh -1.35 -2.34 -0.10; Rh -1.39 2.32 -0.08; Rh -1.30 -0.79 2.25; Rh -2.72 -0.01 -0.07; Rh 1.37 -2.35 -0.10; Rh 1.32 0.78 -2.27; Rh -0.01 -1.55 -2.28; Rh -1.37 0.77 -2.28; Rh -0.02 1.58 2.28; Rh 1.42 -0.82 2.26; Rh 0.06 -3.12 2.07; Rh 2.63 1.62 2.19; Rh -2.75 1.50 2.19; Rh 2.67 -1.55 -2.26; Rh -0.04 3.09 -2.26; Rh -2.71 -1.55 -2.26; Ti 0.34 -0.09 4.35; Rh -2.67 -3.02 2.19; Rh 3.96 2.34 -0.09; Rh -1.42 3.82 2.21; Rh -0.04 4.64 -0.06; Rh 4.02 -2.34 -0.05; Rh 4.00 0.78 -2.27; Rh -4.07 2.29 -0.10; Rh 4.02 -0.82 2.24; Rh 2.65 3.10 -2.28; Rh 1.32 -3.88 -2.29; Rh -2.72 3.08 -2.28; Rh -1.37 -3.87 -2.29; Rh 1.30 3.95 2.22; Rh -4.06 0.76 -2.27; Rh 1.32 -0.78 -4.46; Rh -4.08 -0.76 2.25; Rh -0.03 1.55 -4.47; Rh -1.37 -0.76 -4.46; Rh 2.72 -3.19 2.20; Ti -1.66 2.04 4.35; Ti -2.56 -0.83 4.35; Ti -0.53 -2.95 4.33; Ti 1.22 2.71 4.35; Rh 5.34 0.00 -0.05; Rh -2.72 4.61 -0.08; Rh 2.66 1.55 -4.49; Rh -0.02 -3.12 -4.47; Ti 3.29 0.56 4.32; Ti 2.44 -2.24 4.35; Rh -2.73 1.55 -4.49; N -0.87 -1.31 5.53; N -0.03 1.55 5.56; N 2.03 -0.58 5.53; Rh -4.12 3.82 2.07; Rh 5.35 -1.55 -2.25; Rh 4.00 -3.89 -2.26; Rh 4.00 -0.79 -4.46; Rh -1.36 3.86 -4.45; Rh 1.31 3.88 -4.46; Rh 2.67 -3.12 -4.45; Rh -2.71 -3.09 -4.45; Rh -4.06 -0.77 -4.46; Rh -5.50 1.55 2.18; N -2.90 0.83 5.53; Ti -4.54 1.31 4.33; N 1.18 -3.44 5.48; Rh 5.39 -3.09 2.23; N 2.87 2.24 5.52; Rh -5.41 3.09 -2.27; Rh -0.01 0.00 -6.66; Ti -1.26 0.35 6.73; Ti 1.70 -5.08 4.33; N -2.08 3.71 5.52; Ti 0.79 -1.78 6.71; Ti 1.63 1.08 6.72; Ti 5.34 -1.56 4.35; Rh 6.70 -2.32 -0.06; N -1.69 -4.22 5.47; Rh -5.40 4.65 -0.13; Rh -1.36 -2.29 -6.63; Rh -4.06 3.87 -4.45; Rh 1.36 -2.35 -6.63; Rh 2.67 -0.02 -6.67; Rh -5.42 1.54 -4.45; Rh 1.31 2.34 -6.67; Rh -1.38 2.31 -6.67; Rh -2.73 0.00 -6.66; N 4.09 -2.73 5.51; N 4.96 0.12 5.50; Ti -0.45 3.22 6.73; Ti -2.11 -2.52 6.71; Rh 5.36 -3.11 -4.45; Ti 4.55 -4.40 4.33; Ti 3.69 -1.06 6.73; Ti -3.33 2.51 6.71; N -4.95 2.99 5.47; N 0.39 -0.12 7.98; Rh 6.68 -3.87 -2.26; Rh -6.76 3.96 2.07; Rh 4.03 -2.35 -6.65; Rh -4.06 -2.30 -6.65; Rh -4.10 2.30 -6.64; Rh -0.01 4.67 -6.66; Ti -0.03 -4.66 6.68; Ti 2.86 -3.93 6.71; Ti 4.53 1.79 6.71; N -2.51 -0.85 7.97; N -1.68 2.02 7.98; N -0.44 -2.99 7.95; Rh -2.69 4.62 -6.62; N 1.21 2.74 7.98; Rh -5.42 -0.02 -6.65; Ti -6.63 3.37 4.32; N 2.45 -2.26 7.96; N 3.29 0.60 7.97; Rh -6.76 3.88 -4.45; Rh 0.08 -1.55 -8.90; Rh -1.34 0.75 -8.95; Rh 1.31 0.81 -8.95; N 6.99 -2.05 5.51; Rh 8.01 -4.63 -0.09; N -4.57 1.31 7.96; Ti 7.39 -3.74 4.33; Ti -0.85 -1.32 9.22; Ti -0.03 1.55 9.25; Ti 5.75 -3.23 6.73; Ti 6.59 -0.37 6.73; Rh -2.66 -1.50 -8.92; Rh 2.69 -1.63 -8.92; Ti 2.05 -0.59 9.22; Rh -0.06 3.08 -8.95; N 4.11 3.46 7.95; N 1.62 -5.13 7.95; N 6.16 -4.92 5.53; Ti -2.92 0.82 9.22; Rh -5.40 4.66 -6.59; N 5.35 -1.55 7.97; Rh -6.79 2.31 -6.63; Rh -2.77 3.01 -8.90; Rh -4.14 0.78 -8.92; Ti 1.21 -3.46 9.21; Ti 2.87 2.28 9.22; N 4.51 -4.42 7.97; Ti 4.09 -2.74 9.20; Ti 4.94 0.12 9.20; Rh -1.35 5.35 -8.92; N -1.24 0.33 10.45; Rh -5.40 -1.55 -8.95; N 0.82 -1.80 10.41; N 1.63 1.11 10.45; Rh -5.49 3.13 -8.79; Ti -4.98 2.98 9.21; N -2.08 -2.53 10.40; N -0.48 3.21 10.45; Rh -4.04 5.34 -8.79; N 3.70 -1.05 10.42; Ti -0.90 -1.31 -11.05; Ti -0.03 1.55 -11.06; N -3.35 2.49 10.41; Ti 2.03 -0.56 -11.04; Rh -6.82 0.79 -8.92; Ti 3.27 -5.61 9.22; N -0.03 -4.66 10.38; Ti -2.89 0.82 -11.04; Rh -8.09 4.70 -6.63; N 2.84 -3.94 10.40; N 4.53 1.81 10.40; N 7.41 -3.71 7.96; Ti 7.83 -5.38 6.71; Ti 7.00 -2.05 9.20; Ti -2.07 3.73 -11.05; Ti -3.79 -2.05 -11.05; Ti 0.77 4.39 -11.04; Ti 4.11 -2.71 -11.05; Ti 6.16 -4.89 9.22; N 5.74 -3.23 10.42; Rh -6.68 5.49 -8.79; N 6.60 -0.38 10.42; Ti -4.90 2.95 -11.04; Ti -5.78 0.09 -11.05; Rh -8.14 3.19 -8.90; Ti -4.18 5.94 -11.04; Ti 9.07 -4.19 9.21; Ti -7.86 2.22 -11.05; Rh -9.38 5.49 -8.92; N 7.83 -5.35 10.41; Ti -7.13 5.07 -11.04"}, "run_times": ["relaxations with the learned potential PET-MAD, which propose the guest's sites, 3 runs (108 to 187 atoms): 167 to 297 s each on 16 vCPUs (AMD EPYC).", "r²SCAN relaxation, 3 runs (108 to 109 atoms): 135 to 360 s each on 8 vCPUs (AMD EPYC).", "r²SCAN single point, with a search for lower electronic states, in the DFT code, 3 runs (108 to 187 atoms): 35 to 129 s each on one H200.", "r²SCAN single point, with a search for lower electronic states, in the DFT code, 7 runs (108 to 187 atoms): 310 to 2,421 s each on 16 vCPUs (AMD EPYC, AMD EPYC 9755, Intel Xeon).", "PBEsol stresses of the perfect crystal, for its lattice, in the DFT code (1 atoms): 6 s on 16 vCPUs (AMD EPYC).", "PBEsol single point, with a search for lower electronic states, in the DFT code (108 atoms): 110 s on 16 vCPUs (AMD EPYC).", "PBEsol single point, with a search for lower electronic states, in the DFT code, 4 runs (108 to 188 atoms): 25 to 91 s each on one H100.", "RPBE stresses of the perfect crystal, for its lattice, in the DFT code (1 atoms): 5 s on 16 vCPUs (AMD EPYC).", "RPBE single point, with a search for lower electronic states, in the DFT code (108 atoms): 313 s on 16 vCPUs (AMD EPYC 9755).", "RPBE single point, with a search for lower electronic states, in the DFT code, 2 runs (108 to 187 atoms): 24 to 74 s each on one H200.", "r²SCAN relaxation (187 atoms): 13 s on one H200.", "r²SCAN relaxation, 8 runs (187 atoms): 177 to 423 s each on 16 vCPUs (AMD EPYC, Intel Xeon).", "r²SCAN single point, with a search for lower electronic states, in the DFT code, in which at least one calculation stopped for want of memory: 123 s on 16 vCPUs (Intel Xeon).", "r²SCAN single point, with a search for lower electronic states, in the DFT code, 4 runs (187 to 188 atoms): 102 to 337 s each on one H100.", "PBEsol single point, with a search for lower electronic states, in the DFT code, 2 runs (187 atoms): 68 to 77 s each on one H200.", "RPBE single point, with a search for lower electronic states, in the DFT code, 4 runs (187 to 188 atoms): 44 to 66 s each on one H100.", "r²SCAN relaxation, 6 runs (187 to 188 atoms): 46 to 65 s each on one H100.", "r²SCAN relaxation, in which at least one calculation stopped for want of memory, 3 runs: 534 to 959 s each on 16 vCPUs (AMD EPYC, Intel Xeon).", "r²SCAN relaxation (187 atoms): 667 s on 32 vCPUs (AMD EPYC)."]}